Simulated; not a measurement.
{"formula": "Cu2ZnSnS4", "space_group": "I-4", "property": "point defect", "of": {"defect": "S vacancy"}, "method": {"name": "HSE06 supercell at one k-point, with the atoms held where r²SCAN left them after a search in PBEsol, and corrected for its size", "program": "VASP 6.6.1, with our DFT code for the band gap and the permittivities, and pydefect 0.10.1 for the correction", "known_error": "Seven anion vacancies' levels were 0.5 eV from measured ones on average."}, "notes": ["VASP then ran HSE06 on one of the defect's structures and on the perfect cell, with the atoms held. Those are the states that were stable in r²SCAN or might become so, and the hybrid hasn't tested any other charge. The valence-band top is the perfect cell's highest level, moved by r²SCAN's step from its k-point to the true top, and the gap of 1.3 eV is HSE06's by our DFT code. These values leave out spin–orbit coupling, which hardly changes the ground state's gap.", "The remaining notes are on the crystal's structure and ground state.", "r²SCAN puts Cu's and Ag's filled d levels too high, so such a compound's gap is typically 0.6 to 1.1 eV too narrow, and can close."], "caution": "Some of these results are doubtful; see the notes after them.", "structure": {"cell": {"a": 5.414, "c": 10.823}, "sites": [["Cu", "2a", 0, 0, 0], ["Cu", "2c", 0, 0.5, 0.25], ["Zn", "2b", 0, 0, 0.5], ["Sn", "2d", 0, 0.5, 0.75], ["S", "8g", 0.2422, 0.2642, 0.3791]], "relaxed_in": "r²SCAN", "starting_structure": "a measured one from the Crystallography Open Database"}, "values": {"host_band_gap_eV": 1.31, "stable_charges": [0], "further_charges_may_be_stable": true, "transition_levels": []}, "ground_state": {"method": "r²SCAN", "program": "our DFT code", "energy_above_hull_meV_per_atom": 2, "magnetic_order": "none"}, "notes_on_the_results": {"notes": ["Charges from +2 to 0 were calculated, in a supercell of 48 atoms whose images lie 10.1 Å apart. There, at one mean-value k-point, away from Γ, VASP relaxed six defect structures with PBEsol, and then, with r²SCAN, the best at each charge that the defect held. A relaxation stops, often at its first step in the second functional, once it is predicted to gain under 4 meV more in the first or 8 meV in the second, and that gain is counted. One that runs out of steps may have up to 50 meV left. The size correction (after Kumagai and Oba) uses a static permittivity of 10.8 to 11.3 by axis, from our DFT code's perturbation theory with r²SCAN. That functional gives this crystal a direct gap of only 0.48 eV, so the permittivity is a rough one, from a coarse k-mesh that avoids the points of high symmetry.", "The defect is neutral at every Fermi level, with no level found in the gap. No positive state was found to be stable in the gap. No negative state was found to be stable in the gap.", "Counting from the valence-band top, the study from r²SCAN's energies, in the same gap, has no level in the gap.", "At a charge of 0, its 2 nearest Cu (at first 2.30 Å away) move about 0.5 Å outwards, its nearest Zn (at first 2.34 Å away) moves about 0.45 Å outwards, and its nearest Sn (at first 2.44 Å away) moves about 0.6 Å inwards.", "No run was made at a negative charge, since the search stops where PBEsol shows no level of the defect's own for more electrons, so such a state isn't ruled out."]}, "run_times": {"this_property": ["Our DFT code, HSE06 single point with band energies (8 atoms, 5×5×5 k-mesh, bands at 1 k-point): 61 s on 16 vCPUs (AMD EPYC).", "Our DFT code, r²SCAN single point with band energies (8 atoms, 128 k-points, bands at 4 k-points): 10 s on 4 vCPUs (AMD EPYC).", "Our DFT code, r²SCAN DFPT permittivity and Born charges with their ground state (8 atoms, 4×4×4 k-mesh): 4.4 min on 4 vCPUs (AMD EPYC).", "Our DFT code, r²SCAN DFPT Γ-point phonons with their ground state (8 atoms, 4×4×4 k-mesh): 4.3 min on 16 vCPUs (AMD EPYC).", "pydefect, finite-size charge corrections, 3 runs: 2 s each on 4 vCPUs (AMD EPYC), summing to 6 s.", "Its runs, timed or not, include those on the perfect crystal, and the semilocal search for the defect's structures."]}}